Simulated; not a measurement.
{"formula": "AlN", "space_group": "P6_3mc", "property": "Seebeck coefficient against doping and temperature", "of": {"carriers": "holes"}, "method": {"name": "Boltzmann equation at a constant relaxation time, on r²SCAN's bands with spin–orbit coupling", "program": "The DFT code and BoltzTraP2 26.3.1", "known_error": "In our only tests with gaps over 1 eV in r²SCAN, on three oxides and TiCoSb, whose gaps reach 2.2 eV, it fell short of all 14 measured coefficients, typically by a third. Our checks add no k-points between the lines that a note describes, so a value can occasionally be off by several times what they show, above all where many bands cross near an edge, as in a supercell."}, "notes": ["Each mass is that of one parabolic band with as many holes and the same conductivity or Seebeck coefficient.", "The values without an axis are for grains of all orientations side by side.", "While one sign of carrier conducts, the coefficient depends on how the relaxation time changes with energy, and not on its length. The second set of values has scattering in proportion to the density of states, which in doped crystals missed measurements by more, nearly always falling short, and sometimes had the wrong sign.", "Doping only moves the Fermi level in the static crystal's bands, which is crude at 10²¹ per cm³. Phonon drag and polarons are left out, and whether the crystal can be so doped or so heated isn't calculated.", "The remaining notes are on the crystal's structure and ground state.", "A crystal with this formula and space group has been made, but this one began from another, predicted structure, and needn't have the same arrangement of atoms.", "The gap in r²SCAN is typically 20 to 30% too narrow, by our tests."], "caution": "Some of these results are doubtful; see the notes after them.", "structure": {"cell": {"a": 3.097, "c": 10.034}, "sites": [["Al", "2a", 0, 0, 0], ["Al", "2b", "1/3", "2/3", 0.2489], ["N", "2a", 0, 0, 0.3105], ["N", "2b", "1/3", "2/3", 0.0605]], "relaxed_in": "r²SCAN", "starting_structure": "a calculated one from the Open Quantum Materials Database"}, "values": {"net_doping_per_cm3": [1e+18, 1e+19, 1e+20, 1e+21], "seebeck_coefficient_microvolt_per_K": {"300 K": [594, 397, 216, 112], "600 K": [745, 547, 354, 189], "900 K": [823, 625, 428, 243]}, "seebeck_coefficient_with_scattering_by_density_of_states_microvolt_per_K": {"300 K": [516, 319, 133, 27], "600 K": [635, 437, 244, 95], "900 K": [717, 519, 324, 154]}, "seebeck_coefficient_by_axis_microvolt_per_K": {"a": {"300 K": [657, 461, 280, 151], "600 K": [806, 607, 411, 226], "900 K": [864, 666, 468, 274]}, "c": {"300 K": [575, 378, 193, 82], "600 K": [704, 507, 313, 151], "900 K": [780, 582, 386, 205]}}, "conductivity_over_relaxation_time_1e18_per_ohm_m_s": {"300 K": [0.019, 0.19, 1.8, 12], "600 K": [0.014, 0.13, 1.3, 12], "900 K": [0.012, 0.12, 1.2, 11]}, "conductivity_over_relaxation_time_by_axis_1e18_per_ohm_m_s": {"a": {"300 K": [0.0067, 0.067, 0.69, 8.1], "600 K": [0.0081, 0.081, 0.82, 8.8], "900 K": [0.0089, 0.089, 0.89, 9.2]}, "c": {"300 K": [0.045, 0.44, 3.9, 21], "600 K": [0.024, 0.24, 2.3, 17], "900 K": [0.017, 0.17, 1.7, 15]}}, "fermi_level_below_the_valence_band_top_eV": {"300 K": [-0.11, -0.05, 0.01, 0.11], "600 K": [-0.31, -0.19, -0.06, 0.08], "900 K": [-0.53, -0.35, -0.17, 0.03]}, "conductivity_mass_in_electron_masses": {"300 K": [1.5, 1.5, 1.6, 2.3], "600 K": [2.1, 2.1, 2.1, 2.4], "900 K": [2.4, 2.4, 2.4, 2.6]}, "seebeck_mass_in_electron_masses": {"300 K": [2.2, 2.2, 2.4, 4.2], "600 K": [3.5, 3.5, 3.6, 4.3], "900 K": [4.3, 4.3, 4.3, 4.6]}, "highest_power_factor_over_relaxation_time_1e10_W_per_m_K2_s": {"300 K": 15, "600 K": 41, "900 K": 65}, "doping_at_that_power_factor_per_cm3": {"300 K": 1e+21, "600 K": 1e+21, "900 K": 1e+21}, "seebeck_coefficient_at_that_power_factor_microvolt_per_K": {"300 K": 112, "600 K": 189, "900 K": 243}, "gap_of_these_bands_eV": 4.67}, "ground_state": {"method": "r²SCAN", "program": "dft", "energy_above_hull_meV_per_atom": 13, "magnetic_order": "none"}, "notes_on_the_results": {"notes": ["The bands have a gap of 4.67 eV, against a gap of 4.67 eV without spin–orbit coupling.", "Within 0.3 eV of their top, the valence bands have maxima at Γ (one valley), at Γ (one valley, shared by 2 bands, 0.09 eV lower) and at A (one valley, shared by 2 bands, 0.19 eV lower). Valleys with a barrier of under 15 meV between them count as one. Where two bands cross, the interpolation can make the crossing look like a valley.", "The sums count the calculated bands' states within 1.2 eV of the band edges, with BoltzTraP2's limit on the Fermi function's argument (fd._FD_XMAX) set to 60. For the second set, our script finds the mean squared velocity at each energy in bins of 0.005 meV, on up to eight randomly shifted k-meshes.", "BoltzTraP2 interpolated the bands from 354 k-points that symmetry leaves distinct, and misses further points near the edges by about 2 meV. The crystal's lattice planes lie up to 10.0 Å apart, so each k-point near a band edge was put on a line of 16 across the zone, at right angles to those planes. As a check, the sums were repeated with lines of half as many, and with a Fourier series that is smoother from one line to the next, each time with other random shifts. That changes the given tables of Seebeck coefficients and conductivities by 3% or less, with a coefficient's size taken as at least 86 μV/K and at most 500.", "The highest power factor is sought among the dopings of 10¹⁷ to 10²¹ per cm³ that give the coefficient the carriers' own sign, and leave the Fermi level within 0.5 eV of the gap. At 300, 600 and 900 K it is still rising at one of those limits.", "The remaining notes are on the crystal's structure and ground state.", "The crystal lies 13 meV per atom above another structure of this formula, a measured one (COD 9008860) in space group P6_3mc too but with its atoms arranged differently."]}, "run_times": {"this_property": ["r²SCAN+SOC single point with band energies, 2 runs (8 atoms, 192 k-points): 5 s (bands at 57 k-points) and 8 s (bands at 87 k-points) on 16 vCPUs (AMD EPYC).", "r²SCAN+SOC single point with band energies, 2 runs (8 atoms, 192 k-points): 10 s (bands at 18 k-points) and 77 s (bands at 234 k-points) on 4 vCPUs.", "BoltzTraP2, band interpolation and Boltzmann transport, 3 runs (8 atoms, 24 bands): from 50 s (238 irreducible k-points) to 78 s (354 irreducible k-points) on 4 vCPUs (AMD EPYC), summing to 3.0 min.", "BoltzTraP2, band interpolation and search for valleys (8 atoms, 24 bands, 126 irreducible k-points): 7 s on 4 vCPUs (AMD EPYC).", "Together these used 22 vCPU-minutes."]}}